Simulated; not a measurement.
{"formula": "Er5Si4", "space_group": "P2_1/c", "property": "electric field gradients and quadrupole couplings", "method": {"name": "r²SCAN", "program": "our DFT code", "known_error": "In our tests on 74 crystals, none a known magnet or with a U, 83 quadrupole couplings lay typically 10% from the measured ones, but small ones can be far off, and in four salts with nearly degenerate d orbitals Fe's Mössbauer splittings were mostly 1.6 to 3 times too large."}, "notes": ["The gradients are for atoms at rest. Vzz is the tensor's principal value of largest size. A site's number counts its element's sites in the structure's order.", "The gradients are those of the magnetic state, whose order, uneven filling of the orbitals or slight distortion can give a site a gradient or an asymmetry that the structure's symmetry forbids. Where it makes a site's atoms differ, the largest is given.", "In our tests on five metals of lanthanides with 4f in the core, each relaxed in both codes, our DFT code's and VASP's gradients at atoms other than the lanthanide and Pt differed by up to a quarter, and small ones and their asymmetries by more.", "The remaining notes are on the crystal's structure and ground state.", "Er is calculated as trivalent, with its 4f electrons held in the core, so their moment and levels are left out. Its PAW file is pslibrary's, regenerated with an added f projector that was set by agreement with VASP."], "caution": "Some of these results are doubtful; see the notes after them.", "structure": {"cell": {"a": 14.428, "b": 7.573, "c": 7.414, "beta": 94.03}, "sites": [["Er", "4e", 0.1011, 0.1802, 0.4902], ["Er", "4e", 0.1193, 0.6641, 0.6397], ["Er", "4e", 0.2459, 0.0034, 0.8234], ["Er", "4e", 0.3778, 0.678, 0.6721], ["Er", "4e", 0.3988, 0.1835, 0.5216], ["Si", "4e", 0.0428, 0.5331, 0.2901], ["Si", "4e", 0.2518, 0.6092, 0.9517], ["Si", "4e", 0.2521, 0.1303, 0.2084], ["Si", "4e", 0.4588, 0.5276, 0.3536]], "relaxed_in": "r²SCAN", "starting_structure": "a measured one from the Crystallography Open Database"}, "values": {"sites": {"Er1": {"Vzz_1e21_V_per_m2": null}, "Er2": {"Vzz_1e21_V_per_m2": null}, "Er3": {"Vzz_1e21_V_per_m2": null}, "Er4": {"Vzz_1e21_V_per_m2": null}, "Er5": {"Vzz_1e21_V_per_m2": null}, "Si1": {"Vzz_1e21_V_per_m2": -2.12, "asymmetry": 0.51, "Vzz_axis": "at 49° to its shortest bond (to Er)"}, "Si2": {"Vzz_1e21_V_per_m2": 2.88, "asymmetry": 0.27, "Vzz_axis": "at 20° to its shortest bond (to Si)"}, "Si3": {"Vzz_1e21_V_per_m2": 3.37, "asymmetry": 0.35, "Vzz_axis": "towards a neighbouring Si"}, "Si4": {"Vzz_1e21_V_per_m2": 3.19, "asymmetry": 0.98}}}, "ground_state": {"method": "r²SCAN", "program": "our DFT code", "energy_above_hull_meV_per_atom": 18, "magnetic_order_without_4f_moments": "ferromagnetic", "kind_of_order_is_decided_in_this_method": false}, "notes_on_the_results": {"notes": ["In 10²¹ V/m², Vzz comes out as +8.85 (asymmetry 0.51) at Er1, −5.01 (asymmetry 0.94) at Er2, −4.48 (asymmetry 0.95) at Er3, +6.64 (asymmetry 0.76) at Er4 and +9.99 (asymmetry 0.10) at Er5. That isn't given as a value, since the 4f electrons are frozen as a round shell, which leaves out their own gradient.", "By Löwdin's projections, Si2's p orbital along the axis of Vzz holds 0.94 electrons, and the two across it 1.11 each on average; Si3's p orbital along the axis of Vzz holds 0.92 electrons, and the two across it 1.13 each on average; Si4's p orbital along the axis of Vzz holds 0.92 electrons, and the two across it 1.13 each on average. These counts move charge from anions to cations, so they compare only between sites with like neighbours, and to about 0.03 electron. In our tests such counts followed large changes of a gradient, but not always those of about 10%.", "Where the asymmetry is near 1, Vzz's sign and axis say little.", "The remaining notes are on the crystal's structure and ground state.", "The magnetic order is undecided, since the lowest states are too close to rank with confidence. DFT often gives a metal weak moments, outside its 4f shells, that the real one lacks, so this one's may not be real. In the real crystal, ordered 4f spins can induce such weak moments, and set their order."]}, "run_times": {"this_property": ["Our DFT code, r²SCAN single point with electric field gradients, 2 runs (36 atoms, spin-polarised): 1.9 min (72 k-points) and 2.7 min (147 k-points) on 16 vCPUs (AMD EPYC).", "Our DFT code, r²SCAN single point (36 atoms, 120 k-points, spin-polarised): 3.3 min on 16 vCPUs (AMD EPYC).", "Together these used 2.1 vCPU-hours."]}}